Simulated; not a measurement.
{"formula": "MnTiCl6", "space_group": "P-31m", "property": "band gap", "method": {"name": "HSE06, without phonons or spin–orbit coupling", "program": "dft", "known_error": "In our tests on 44 magnetic insulators of 3d metals, HSE06 missed the measured gap, mostly an edge of absorption, by 0.7 eV on average, and was usually too wide."}, "notes": ["Whether the gap is direct is judged in the zone of the magnetic cell, which is twice as large as the crystal's primitive cell and folds its bands.", "Excitations within a partly filled d shell can absorb light far below this gap.", "The remaining notes are on the crystal's structure and ground state.", "r²SCAN+U+rVV10 can choose the wrong magnetic order, or give one to a crystal that really has none."], "values": {"band_gap_eV": 2.54, "gap_type": "indirect", "least_direct_gap_eV": 2.58, "sizes_of_the_largest_moments_within_atomic_spheres_μB": {"Mn": 4.45}}, "structure": {"cell": {"a": 6.132, "c": 6.161}, "sites": [["Mn", "1a", 0, 0, 0], ["Ti", "1b", 0, 0, 0.5], ["Cl", "6k", 0.3083, 0, 0.2712]], "relaxed_in": "r²SCAN+U+rVV10 (U = 1.7 eV on Mn and 1.4 eV on Ti)", "starting_structure": "a calculated one from the Alexandria database"}, "ground_state": {"method": "r²SCAN+U+rVV10", "program": "dft", "energy_above_hull_meV_per_atom": 62, "band_gap_eV": 1.73, "magnetic_order": "antiferromagnetic"}, "notes_on_the_results": {"notes": ["The remaining notes are on the crystal's structure and ground state.", "The crystal's relaxation began in space group C2/m with 8 atoms in the primitive cell, and ended within 0.03 Å of the higher symmetry of space group P-31m."]}, "run_times": {"this_property": ["HSE06 single point with band energies (16 atoms, 32 k-points, bands at 1 k-point, spin-polarised): 1.7 min on 16 vCPUs (Intel Xeon)."]}}